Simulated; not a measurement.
{"formula": "BaTe2F10", "space_group": "C2/c", "property": "relaxed structure and formation energy", "method": {"name": "r²SCAN+rVV10", "program": "our DFT code", "known_error": "On layered crystals in our tests, it missed measured formation enthalpies by 0.08 eV per atom and volumes by 1.9% on average; but in 131 F-rich crystals, r²SCAN+rVV10, mostly without a U, made every volume smaller than the measured one, by 6% on average. Its competing phases and elements may have used any of our builds. Put on one zero, their energies agreed within 0.13 meV per atom in nine of ten, but about one magnetic run in fifty ended in another state."}, "notes": ["A learned potential took the relaxation's first steps, and DFT finished it. No distortion of lower symmetry was looked for, except any that an order of spins or orbitals brings, so the crystal may be unstable against one.", "The values with spin–orbit coupling rest on a further run, with no atom moved. All the others leave it out. In our tests on six compounds, our DFT code and VASP differed by 0.01 eV per atom on average in the coupling's effect on the formation energy.", "The hull is built from a list of measured and predicted phases of these elements, in the same method. Most of those were relaxed by a learned potential and then loosely by DFT, which in a few left the potential's cell as it was.", "A label such as F1 counts that element's sites, in the structure's order.", "The formation energy is relative to bcc Ba, trigonal Te and F₂ molecules.", "Our list of phases has no other structure of this formula, so none was compared.", "The gap of a halide in r²SCAN+rVV10 is typically 25 to 35% too narrow, by our tests."], "structure": {"cell": {"a": 17.112, "b": 4.816, "c": 9.992, "beta": 111.54}, "sites": [["Ba", "4e", 0, 0.04, 0.25], ["Te", "8f", 0.1606, 0.452, 0.5642], ["F", "8f", 0.061, 0.2538, 0.555], ["F", "8f", 0.0737, 0.4389, 0.8695], ["F", "8f", 0.1094, 0.2747, 0.1522], ["F", "8f", 0.1676, 0.0968, 0.4625], ["F", "8f", 0.2024, 0.2612, 0.7485]], "relaxed_in": "r²SCAN+rVV10", "before_relaxation": {"source": "a calculated one from the Materials Project", "space_group": "C2/c", "cell": {"a": 17.207, "b": 4.838, "c": 10.199, "beta": 111.79}, "sites": [["Ba", "4e", 0, 0.0384, 0.25], ["Te", "8f", 0.1598, 0.4453, 0.5659], ["F", "8f", 0.0612, 0.2429, 0.5538], ["F", "8f", 0.0734, 0.4401, 0.8752], ["F", "8f", 0.1084, 0.2917, 0.1557], ["F", "8f", 0.1679, 0.0981, 0.4631], ["F", "8f", 0.2017, 0.2451, 0.7436]]}}, "values": {"formation_energy_eV_per_atom": -2.798, "energy_above_hull_meV_per_atom": 0, "cohesive_energy_eV_per_atom": 4.04, "band_gap_eV": 5.6, "gap_is_direct": false, "least_direct_gap_eV": 5.72, "density_g_per_cm3": 5.05, "volume_Å3_per_atom": 14.73, "magnetic_order": "none", "formation_energy_with_spin_orbit_eV_per_atom": -2.787, "band_gap_with_spin_orbit_eV": 5.5, "least_direct_gap_with_spin_orbit_eV": 5.62, "dimensions_of_bonding": 2, "is_polar": false, "nearest_neighbours_Å": {"Te–F": 1.92, "Ba–F": 2.66}, "neighbours": {"Ba": "12 F at 2.66 to 3.02 Å [distorted BaF₁₂ anticuboctahedron]", "Te": "5 F at 1.92 to 2.04 Å", "F1 and F2": "1 Te at 1.92 to 2.04 Å and 2 Ba at 2.69 to 3.02 Å", "F3 and F4": "1 Te at 1.96 to 2.02 Å and 1 Ba at 2.66 to 2.89 Å", "F5": "1 Te at 1.94 Å"}, "lowest_mixture_of_other_formulas": [{"formula": "BaTeF6", "space_group": "P2_1/c", "share_of_atoms": 0.615, "formation_energy_eV_per_atom": -3.07, "structure_is_by_analogy": true}, {"formula": "TeF4", "space_group": "P2_12_12_1", "share_of_atoms": 0.385, "formation_energy_eV_per_atom": -2.272, "structure_is_from": "the Materials Project"}], "energy_above_that_mixture_meV_per_atom": -35}, "notes_on_the_results": {"notes": ["Through its 12 F, Ba shares faces with 2 Te, edges with 4 Ba, and corners with 6 Te. Through its 5 F, Te shares a face with 1 Ba, and corners with 3 Ba.", "The strongest bonds, judged by their lengths, form layers, and the shortest contact between those is Te–F at 2.83 Å.", "The BaTeF₆ in the mixture lies 5 meV per atom below a measured form, which is in space group Fdd2 (COD 1521201).", "No moments survive from a start with parallel spins.", "The band gap is indirect, from a point near k = (0, 0.27, 0) to a point near k = (1, 0.36, 0). The least direct gap lies at a point near k = (0.68, 0.35, −0.06). Here k is in the reciprocal axes of the conventional cell."]}, "run_times": {"relaxation_and_ground_state": ["Our DFT code, r²SCAN+rVV10 single point, 2 runs (26 atoms): 12 s (20 k-points) and 23 s (30 k-points, spin-polarised) on 4 vCPUs.", "Our DFT code, r²SCAN+rVV10 relaxation (26 atoms, 30 k-points, 9 steps): 2.0 min on 4 vCPUs (AMD EPYC 7R43).", "Our DFT code, r²SCAN+rVV10 relaxation (26 atoms, 108 k-points, 2 steps): 4 s on one H100 GPU.", "Our DFT code, r²SCAN+rVV10 single point with band energies, 3 runs (26 atoms, 30 k-points): from 8 s (bands at 33 k-points) to 18 s (bands at 67 k-points) on 16 vCPUs (AMD EPYC), summing to 36 s.", "Our DFT code, r²SCAN+rVV10+SOC single point with band energies (26 atoms, 20 k-points, bands at 15 k-points): 20 s on 16 vCPUs (AMD EPYC).", "Together these used 25 vCPU-minutes and 4 s of an H100."]}}